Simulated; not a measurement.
{"formula": "CsFeOsO6", "space_group": "P312", "property": "band gap", "method": {"name": "HSE06, without phonons or spin–orbit coupling, but for the values that name the coupling", "program": "dft", "known_error": "In our tests on 44 magnetic insulators of 3d metals, HSE06 missed the measured gap, mostly an edge of absorption, by 0.7 eV on average, and was usually too wide."}, "notes": ["Whether the gap is direct is judged in the zone of the magnetic cell, which is twice as large as the crystal's primitive cell and folds its bands.", "That is with the moments along c, and is only an estimate, since a magnet's band edges may be other states in the two methods.", "The remaining notes are on the crystal's structure and ground state.", "r²SCAN+U can choose the wrong magnetic order, or give one to a crystal that really has none."], "values": {"band_gap_eV": 1.69, "gap_type": "indirect", "least_direct_gap_eV": 1.75, "band_gap_with_spin_orbit_eV": 1.65, "sizes_of_the_largest_moments_within_atomic_spheres_μB": {"Fe": 3.98}}, "structure": {"cell": {"a": 5.245, "c": 6.551}, "sites": [["Cs", "1a", 0, 0, 0], ["Fe", "1d", "1/3", "2/3", 0.5], ["Os", "1f", "2/3", "1/3", 0.5], ["O", "6l", 0.4164, 0.0221, 0.6654]], "relaxed_in": "r²SCAN+U (U = 2.5 eV on Fe)", "starting_structure": "a calculated one from the Alexandria database"}, "ground_state": {"method": "r²SCAN+U", "program": "dft", "energy_above_hull_meV_per_atom": 124, "band_gap_eV": 0.76, "band_gap_with_spin_orbit_eV": 0.72, "magnetic_order": "antiferromagnetic"}, "notes_on_the_results": {"notes": ["The gap with spin–orbit coupling is HSE06's, less the 0.04 eV that the coupling takes from the gap in r²SCAN+U on this structure."]}, "run_times": {"this_property": ["HSE06 single point with band energies (18 atoms, 24 k-points, bands at 5 k-points, spin-polarised): 1.8 min on 16 vCPUs (Intel Xeon)."]}}